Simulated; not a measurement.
{"formula": "DyFe2Ge2", "space_group": "I4/mmm", "property": "magnetic ground state among collinear orders", "method": {"name": "r²SCAN", "program": "our DFT code", "known_error": "On metals of V to Ni other than oxides and halides in our tests, it told rightly whether a magnet has a net moment or is an antiferromagnet in 82 of 96, made strong magnets' net moments 14% too large on average, and gave moments to 13 of 22 that have no magnetic order. Its competing phases and elements may have used one too. Put on one zero, their energies agreed within 0.13 meV per atom in nine of ten, but about one magnetic run in fifty ended in another state."}, "notes": ["The moments are spins alone, and a site's is that within a sphere whose radius is about 0.4 of its atom's shortest bond.", "Moments that are too large can reverse the polarisation's sign, as they do in iron.", "Dy is calculated as trivalent, with its 4f electrons held in the core, so their moment and levels are left out. Its PAW file is pslibrary's, regenerated with an added f projector that was set by agreement with VASP.", "In our tests r²SCAN made most magnetic metals' net moments too large, a few by over half. A weak moment can be several times too large, and even a large one may not be real."], "caution": "Some of these results are doubtful; see the notes after them.", "values": {"magnetic_order_without_4f_moments": "ferromagnetic", "kind_of_order_is_decided_in_this_method": true, "net_moment_without_4f_moments_μB_per_formula_unit": 5.28, "magnetisation_without_4f_moments_T": 0.74, "site_moments_without_4f_moments_μB": {"Fe": 2.76, "Ge": -0.05}, "spin_polarisation_at_fermi_level_percent_without_4f_moments": -4, "list_of_orders": [{"order": "parallel spins", "energy_meV_per_magnetic_atom": 0}, {"order": "spins opposed in none of the Fe–Fe pairs at 2.76 Å and half at 5.43 Å", "energy_meV_per_magnetic_atom": 17.2}, {"order": "spins opposed in none of the Fe–Fe pairs at 2.76 Å and all at 5.43 Å", "energy_meV_per_magnetic_atom": 34}, {"order": "spins opposed in 1/4 of the Fe–Fe pairs at 2.76 Å and none at 5.43 Å", "energy_meV_per_magnetic_atom": 122}, {"order": "spins opposed in all of the Fe–Fe pairs at 2.76 Å and none at 5.43 Å", "energy_meV_per_magnetic_atom": 234}]}, "structure": {"cell": {"a": 3.91, "c": 10.864}, "sites": [["Dy", "2a", 0, 0, 0], ["Fe", "4d", 0, 0.5, 0.25], ["Ge", "4e", 0, 0, 0.386]], "relaxed_in": "r²SCAN", "starting_structure": "a measured one from the Crystallography Open Database"}, "measured": ["The measured magnetic order of its Dy atoms is antiferromagnetic, down to 1.8 K, by magnetisation and heat capacity, on a single crystal (Avila et al., arXiv:cond-mat/0305173, 2003). The calculation holds the 4f electrons of Dy in the core, and so leaves out their moments.", "A real order can be non-collinear, or repeat over a longer distance than any of the few arrangements that are calculated."], "ground_state": {"method": "r²SCAN", "program": "our DFT code", "energy_above_hull_meV_per_atom": 0}, "notes_on_the_results": {"notes": ["By their coarse meshes of k-points, the list's energies can be several meV off.", "The polarisation is averaged over about 0.1 eV, and is negative since it favours the minority spin.", "This is the lowest state found from 11 collinear starts. The list's distances and energies, per Fe, are from rougher runs with fewer k-points, on the structure relaxed from parallel spins. With the two compared states relaxed and with the full k-points, the best other state of short period lies 33 meV per Fe higher. An order that turns over less often, as with two layers up and two down, lies closer to parallel spins, at +16.2 meV per Fe with the full k-points, but isn't counted as the best other state. The list leaves out further states, from +158 up."]}}